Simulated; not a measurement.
{"reaction": "GeH2F2 → GeHF2 + H", "what": "Loss of H from difluorogermane as a radical, in the gas", "about": "Each species is calculated as one uncharged molecule in vacuum, in its lowest form found, whatever its form in a real solid, liquid or vapour. Molecules are chosen to fill series, and some have never been made.", "series": ["Loss of H from MH2F2 as a radical, in the gas", "Loss of X from GeF2X2 as a radical, in the gas", "Loss of H from GeH2Z2 as a radical, in the gas", "Loss of H from GeHₙF₄₋ₙ as a radical, in the gas"], "method": {"program": "The DFT code, in Gaussian basis sets, with all electrons and scalar relativity (X2C).", "structures": "Shapes, conformers and spins were searched with the learned potential OrbMol-v2. The lowest few of each spin were then relaxed in PBE0-D3(BJ), which also gave the harmonic vibrations. That used x2c-TZVPPall on C and H, and the energies' basis on other atoms.", "energies": "Single points on those structures, each with a search for lower electronic states, in x2c-TZVPPall (quadruple zeta from K on) with added diffuse functions, and with no counterpoise correction. Open shells are unrestricted, and so is a singlet where that lowers it. Each species has the spin that is lowest in ωB97M-V, which is the main method. ωB97M(2) is a double hybrid.", "CCSD(T)": "On restricted Hartree–Fock orbitals, in x2c-TZVPPall, plus MP2's change on going to x2c-QZVPPall with added diffuse functions. Hf to Hg instead have cc-pwCVTZ-PP and cc-pwCVQZ-PP, with core potentials. The valence is correlated, with any shells just under it, and the rest is frozen. It isn't extrapolated to a complete basis.", "thermal_terms": "An ideal gas at 1 bar, of rigid rotors with PBE0-D3(BJ)'s unscaled harmonic vibrations. The entropy of modes under about 100 cm⁻¹ is damped by Grimme's formula. Only one conformer counts, so entropies and free energies of floppy molecules are rough. All the methods share these terms, and the spin–orbit shift.", "charges_and_bond_orders": "Intrinsic charges and spin populations come from the DFT code's own form of intrinsic atomic orbitals, and bond orders are Wiberg–Mayer indices in similar orbitals.", "spin_orbit_coupling": "Only degenerate radicals' first-order lowering is counted, from their PBE0 orbitals, or for a free atom from the DFT code's built-in PBE atom."}, "check_against_measurements": "On 36 measured main-group bond enthalpies (nearly all to H, halogens or alkyls, and none of them to Ga or In), ωB97M-V is off by a mean of 10 kJ/mol (3.1%), and passes the marks that were set beforehand. Its changes between like molecules are 18% off, and 40 of the 40 clear ones have the right sign. The other methods' mean errors are PBE0-D3(BJ) 4.7% on 39, r²SCAN-D4 5.4% on 39, ωB97M(2) 3.3%, CCSD(T) 3.3% on 38. Cases that the two ωB97M functionals were probably fitted to don't count for those.", "check_of_the_search": "Of 139 random reactions that were searched again, with 2.5 times the effort and other random starts, 0 of 263 species and 2 of 32 saddles came out over 4 kJ/mol lower. The largest fall in a barrier was 41 kJ/mol (13%). The reaction enthalpies moved by a mean of 0.1 kJ/mol (0.04%). That leaves out 1 whose repeat hadn't ended.", "products_less_reactants": {"enthalpy_at_298_K_kJ_per_mol": {"ωB97M-V": 345.0, "PBE0-D3(BJ)": 335.4, "r²SCAN-D4": 335.2, "ωB97M(2)": 351.8, "CCSD(T)": 358.9}, "agreement": "The 5 values agree on its sign. They span 24 kJ/mol, or 7% of ωB97M-V's.", "its_parts_kJ_per_mol": {"ωB97M-V electronic energy": 364.1, "spin–orbit shift": 0.0, "PBE0-D3(BJ) zero-point energy": -25.0, "heating to 298 K": 5.9}, "PBE0-D3(BJ)_entropy_at_298_K_J_per_mol_K": 125, "ωB97M-V_Gibbs_energy_at_1_bar_kJ_per_mol": {"298 K": 308, "500 K": 282, "700 K": 255}, "D3(BJ)_dispersion's_part_of_PBE0's_value_kJ_per_mol": 1.0}, "the_broken_bond_in_PBE0-D3(BJ)": {"ligand": "H", "distances_Å": {"Ge–H": 1.518}, "bond_order": 0.91, "relaxed_force_constant_N_per_m": 285, "ligand's_intrinsic_charge_e": -0.1, "ligand's_Bader_charge_e": -0.31, "electronic_energy_to_part_the_unrelaxed_fragments_kJ_per_mol": 355, "their_relaxation_afterwards_kJ_per_mol": {"the rest": -2, "the ligand": 0}}, "ceilings_on_the_rate": {"method": "A rough ceiling, as no path was searched: the equilibrium constant, times the rate at which the two products would rejoin if every collision of hard spheres 5 Å across did so, and at most kT/h. A barrier to rejoining, a change of spin or the need to line up makes the real rate lower, perhaps by powers of ten. It's the forward rate alone, in the high-pressure limit, so a small molecule at a reactor's pressure can be far slower, and a surface far faster. The rates aren't checked against measurements, and an error of 10 kJ/mol changes one 8-fold at 300 °C. The methods share their entropies, whose error can be tenfold too, and isn't in the spread.", "200 °C": {"log10_of_the_rate_per_s": {"ωB97M-V": -20.9, "PBE0-D3(BJ)": -19.9, "r²SCAN-D4": -19.8, "ωB97M(2)": -21.7, "CCSD(T)": -22.5}, "spread_across_methods_in_powers_of_ten": 2.6, "in_ωB97M-V": {"set_by": "the products' parting", "ΔH_kJ_per_mol": 347, "log10_of_the_prefactor_of_exp(−ΔH/RT)_per_s": 17.4}}, "300 °C": {"log10_of_the_rate_per_s": {"ωB97M-V": -14.3, "PBE0-D3(BJ)": -13.4, "r²SCAN-D4": -13.4, "ωB97M(2)": -14.9, "CCSD(T)": -15.5}, "spread_across_methods_in_powers_of_ten": 2.2, "in_ωB97M-V": {"set_by": "the products' parting", "ΔH_kJ_per_mol": 348, "log10_of_the_prefactor_of_exp(−ΔH/RT)_per_s": 17.5}}, "400 °C": {"log10_of_the_rate_per_s": {"ωB97M-V": -9.6, "PBE0-D3(BJ)": -8.8, "r²SCAN-D4": -8.8, "ωB97M(2)": -10.1, "CCSD(T)": -10.7}, "spread_across_methods_in_powers_of_ten": 1.8, "in_ωB97M-V": {"set_by": "the products' parting", "ΔH_kJ_per_mol": 349, "log10_of_the_prefactor_of_exp(−ΔH/RT)_per_s": 17.5}}}, "species": [{"species": "GeH2F2", "name": "difluorogermane", "formula": "H2F2Ge", "spin": "singlet", "starts_relaxed": {"by the learned potential": 16, "by DFT, until clearly higher": 3}, "in_PBE0-D3(BJ)": {"bonds_to_the_centre": [{"ligand": "H", "count": 2, "distances_Å": {"Ge–H": 1.518}, "bond_order": 0.91, "relaxed_force_constant_N_per_m": 285, "ligand's_intrinsic_charge_e": -0.1}, {"ligand": "F", "count": 2, "distances_Å": {"Ge–F": 1.72}, "bond_order": 0.68, "relaxed_force_constant_N_per_m": 458, "ligand's_intrinsic_charge_e": -0.55}], "angles_degrees": {"F–Ge–F": [105], "F–Ge–H": [108], "H–Ge–H": [120]}, "centre's_charge_e": {"intrinsic": 1.31, "Bader": 2.05}, "dipole_moment_D": 2.71, "highest_filled_level_eV": -10.07, "orbital_gap_eV": 9.62, "zero_point_energy_kJ_per_mol": 53.7, "entropy_at_298_K_J_per_mol_K": 277, "strongest_harmonic_infrared_bands_[cm⁻¹,km/mol]": [[590, 67], [717, 233], [855, 36], [2200, 32], [2219, 96]], "atoms_Å": "Ge 0.000 0.000 0.000; H 1.162 -0.831 -0.515; H 0.162 1.498 0.190; F -0.497 -0.669 1.505; F -1.334 -0.253 -1.057"}}, {"species": "GeHF2", "name": "difluorohydridogermanium", "formula": "HF2Ge", "spin": "doublet", "⟨S²⟩_in_ωB97M-V": 0.753, "starts_relaxed": {"by the learned potential": 16, "by DFT, until clearly higher": 3}, "in_PBE0-D3(BJ)": {"bonds_to_the_centre": [{"ligand": "H", "count": 1, "distances_Å": {"Ge–H": 1.56}, "bond_order": 0.9, "relaxed_force_constant_N_per_m": 218, "ligand's_intrinsic_charge_e": -0.08}, {"ligand": "F", "count": 2, "distances_Å": {"Ge–F": 1.729}, "bond_order": 0.73, "relaxed_force_constant_N_per_m": 431, "ligand's_intrinsic_charge_e": -0.53}], "angles_degrees": {"F–Ge–F": [104], "F–Ge–H": [107]}, "centre's_charge_e": {"intrinsic": 1.15, "Bader": 1.67}, "centre's_intrinsic_spin_population": 0.71, "dipole_moment_D": 2.55, "highest_filled_level_eV": -7.63, "orbital_gap_eV": 3.64, "zero_point_energy_kJ_per_mol": 28.7, "entropy_at_298_K_J_per_mol_K": 287, "strongest_harmonic_infrared_bands_[cm⁻¹,km/mol]": [[230, 13], [622, 51], [698, 191], [1930, 65]], "atoms_Å": "Ge 0.000 0.000 0.000; H 1.201 -0.787 -0.610; F 0.521 1.637 0.199; F -0.200 -0.566 1.621"}}, {"species": "H", "name": "hydrogen atom", "formula": "H", "smiles": "[H]", "spin": "doublet", "⟨S²⟩_in_ωB97M-V": 0.75}], "run_times": ["search over shapes, conformers and spins, with the learned potential OrbMol-v2, 2 runs (4 to 5 atoms): 12 s each on 4 vCPUs (AMD EPYC).", "PBE0-D3(BJ) relaxations and vibrations, in the DFT code, 3 runs (1 to 5 atoms): 4 to 85 s each on 4 vCPUs (AMD EPYC, Intel Xeon).", "single points in four functionals, with PBE0's charges and bond orders, in the DFT code, 3 runs (1 to 5 atoms): 7 to 34 s each on 4 vCPUs (AMD EPYC, Intel Xeon).", "CCSD(T) in a triple-zeta basis, and MP2 in a quadruple-zeta one, in the DFT code (5 atoms): 18 s on 8 vCPUs (AMD EPYC).", "CCSD(T) in a triple-zeta basis, and MP2 in a quadruple-zeta one, in the DFT code, 2 runs (1 to 4 atoms): 2 to 31 s each on 4 vCPUs (AMD EPYC).", "PBE0-D3(BJ) single points of the two unrelaxed fragments, in the DFT code (4 atoms): 4 s on 4 vCPUs (AMD EPYC)."]}